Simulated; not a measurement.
{"series": "Ions by the loss of Ph from BiPhₙ, in the gas", "what_changes": "the number of Ph ligands, n", "about": "These values are gathered from the members' own records, and the series may have further members that aren't given here. A pair of members is compared in the methods that have both. The methods disagree on it if two put it in opposite orders, each by more than any stated margin, and it's otherwise too close to tell if one is within that margin. Signs are counted likewise. A percentage is null where the mean size is within the margin. Agreement between methods doesn't show that they're right.", "quantities": [{"quantity": "the threshold at 0 K of dissociative attachment, with the electron on what is lost, in eV", "methods_and_checks": ["A threshold is the least energy that an electron has to bring for the parts at rest, with no barrier or resonance calculated, and a negative one means that the step gives out energy. Single points in PySCF, in a triple-zeta basis with diffuse functions (quadruple zeta for CCSD(T)), on ωB97X-D3(BJ) structures, with a shared spin–orbit shift and, unless the value is vertical, zero-point energy. A member may never have been made. Each ion has the lowest form that any start reached. Other isomers weren't searched for, and may lie lower. Thresholds of attachment aren't checked against measurements."], "members": [{"member": "e⁻ + BiPh → Bi + Ph⁻", "ωB97M-V": 1.2, "PBE0-D3(BJ)": 1.38, "r²SCAN-D4": 1.28, "B2GP-PLYP-D3(BJ)": 1.29, "CCSD(T)": 1.06}, {"member": "e⁻ + BiPh2 → BiPh + Ph⁻", "ωB97M-V": 1.15, "PBE0-D3(BJ)": 1.29, "r²SCAN-D4": 1.2, "B2GP-PLYP-D3(BJ)": 1.26}, {"member": "e⁻ + BiPh3 → BiPh2 + Ph⁻", "ωB97M-V": 1.56, "PBE0-D3(BJ)": 1.7, "r²SCAN-D4": 1.56, "B2GP-PLYP-D3(BJ)": 1.75}], "agreement": {"margin": 0.05, "all methods": {"on_each_member's_sign": {"agree": 3, "disagree": 0}, "on_each_pair's_order": {"agree": 2, "disagree": 0, "too_close_to_tell": 1}}, "PBE0-D3(BJ) against ωB97M-V": {"on_each_member's_sign": {"agree": 3, "disagree": 0}, "on_each_pair's_order": {"agree": 2, "disagree": 0, "too_close_to_tell": 1}, "mean_difference": 0.153, "mean_absolute_difference_as_percent_of_the_mean_size": 11.8, "mean_absolute_difference_in_changes_between_members_as_percent_of_their_mean_size": 9.8}, "r²SCAN-D4 against ωB97M-V": {"on_each_member's_sign": {"agree": 3, "disagree": 0}, "on_each_pair's_order": {"agree": 2, "disagree": 0, "too_close_to_tell": 1}, "mean_difference": 0.0433, "mean_absolute_difference_as_percent_of_the_mean_size": 3.3, "mean_absolute_difference_in_changes_between_members_as_percent_of_their_mean_size": 19.5}, "B2GP-PLYP-D3(BJ) against ωB97M-V": {"on_each_member's_sign": {"agree": 3, "disagree": 0}, "on_each_pair's_order": {"agree": 2, "disagree": 0, "too_close_to_tell": 1}, "mean_difference": 0.13, "mean_absolute_difference_as_percent_of_the_mean_size": 10.0, "mean_absolute_difference_in_changes_between_members_as_percent_of_their_mean_size": 24.4}}}, {"quantity": "the threshold at 0 K of dissociative ionisation, in eV", "methods_and_checks": ["A threshold is the least energy that an electron has to bring for the parts at rest, with no barrier or resonance calculated, and a negative one means that the step gives out energy. Single points in PySCF, in a triple-zeta basis with diffuse functions (quadruple zeta for CCSD(T)), on ωB97X-D3(BJ) structures, with a shared spin–orbit shift and, unless the value is vertical, zero-point energy. A member may never have been made. Each ion has the lowest form that any start reached. Other isomers weren't searched for, and may lie lower. The check that follows covers only the members that are marked as within it. On 16 measured thresholds of dissociative ionisation (of halomethanes, three hydrides and three carbonyls), ωB97M-V is off by a mean of 0.25 eV (2.1%), which passes the limit of 3% that was set beforehand, as do its trends."], "members": [{"member": "e⁻ + BiPh → Bi⁺ + Ph + 2 e⁻", "note": "One determinant may give only part of the spin–orbit lowering of the free Bi⁺, so thresholds that produce it may be too high.", "ωB97M-V": 9.54, "PBE0-D3(BJ)": 9.65, "r²SCAN-D4": 9.62, "B2GP-PLYP-D3(BJ)": 9.58, "CCSD(T)": 9.48}, {"member": "e⁻ + BiPh2 → BiPh⁺ + Ph + 2 e⁻", "ωB97M-V": 9.53, "PBE0-D3(BJ)": 9.43, "r²SCAN-D4": 9.33, "B2GP-PLYP-D3(BJ)": 9.47}, {"member": "e⁻ + BiPh3 → BiPh2⁺ + Ph + 2 e⁻", "ωB97M-V": 9.43, "PBE0-D3(BJ)": 9.25, "r²SCAN-D4": 9.09, "B2GP-PLYP-D3(BJ)": 9.39}], "agreement": {"margin": 0.05, "all methods": {"on_each_member's_sign": {"agree": 3, "disagree": 0}, "on_each_pair's_order": {"agree": 2, "disagree": 0, "too_close_to_tell": 1}}, "PBE0-D3(BJ) against ωB97M-V": {"on_each_member's_sign": {"agree": 3, "disagree": 0}, "on_each_pair's_order": {"agree": 2, "disagree": 0, "too_close_to_tell": 1}, "mean_difference": -0.0567, "mean_absolute_difference_as_percent_of_the_mean_size": 1.4, "mean_absolute_difference_in_changes_between_members_as_percent_of_their_mean_size": 263.6}, "r²SCAN-D4 against ωB97M-V": {"on_each_member's_sign": {"agree": 3, "disagree": 0}, "on_each_pair's_order": {"agree": 2, "disagree": 0, "too_close_to_tell": 1}, "mean_difference": -0.153, "mean_absolute_difference_as_percent_of_the_mean_size": 2.2, "mean_absolute_difference_in_changes_between_members_as_percent_of_their_mean_size": 381.8}, "B2GP-PLYP-D3(BJ) against ωB97M-V": {"on_each_member's_sign": {"agree": 3, "disagree": 0}, "on_each_pair's_order": {"agree": 2, "disagree": 0, "too_close_to_tell": 1}, "mean_difference": -0.02, "mean_absolute_difference_as_percent_of_the_mean_size": 0.5, "mean_absolute_difference_in_changes_between_members_as_percent_of_their_mean_size": 90.9}}}, {"quantity": "the threshold at 0 K of dissociative attachment, with the electron on what remains, in eV", "methods_and_checks": ["A threshold is the least energy that an electron has to bring for the parts at rest, with no barrier or resonance calculated, and a negative one means that the step gives out energy. Single points in PySCF, in a triple-zeta basis with diffuse functions (quadruple zeta for CCSD(T)), on ωB97X-D3(BJ) structures, with a shared spin–orbit shift and, unless the value is vertical, zero-point energy. A member may never have been made. Each ion has the lowest form that any start reached. Other isomers weren't searched for, and may lie lower. Thresholds of attachment aren't checked against measurements."], "members": [{"member": "e⁻ + BiPh → Bi⁻ + Ph", "ωB97M-V": 1.18, "PBE0-D3(BJ)": 1.18, "r²SCAN-D4": 1.02, "B2GP-PLYP-D3(BJ)": 1.3, "CCSD(T)": 1.14}, {"member": "e⁻ + BiPh2 → BiPh⁻ + Ph", "ωB97M-V": 0.91, "PBE0-D3(BJ)": 0.92, "r²SCAN-D4": 0.79, "B2GP-PLYP-D3(BJ)": 1.03}, {"member": "e⁻ + BiPh3 → BiPh2⁻ + Ph", "ωB97M-V": 1.21, "PBE0-D3(BJ)": 1.16, "r²SCAN-D4": 0.94, "B2GP-PLYP-D3(BJ)": 1.33}], "agreement": {"margin": 0.05, "all methods": {"on_each_member's_sign": {"agree": 3, "disagree": 0}, "on_each_pair's_order": {"agree": 2, "disagree": 0, "too_close_to_tell": 1}}, "PBE0-D3(BJ) against ωB97M-V": {"on_each_member's_sign": {"agree": 3, "disagree": 0}, "on_each_pair's_order": {"agree": 2, "disagree": 0, "too_close_to_tell": 1}, "mean_difference": -0.0133, "mean_absolute_difference_as_percent_of_the_mean_size": 1.8, "mean_absolute_difference_in_changes_between_members_as_percent_of_their_mean_size": 20.0}, "r²SCAN-D4 against ωB97M-V": {"on_each_member's_sign": {"agree": 3, "disagree": 0}, "on_each_pair's_order": {"agree": 2, "disagree": 0, "too_close_to_tell": 1}, "mean_difference": -0.183, "mean_absolute_difference_as_percent_of_the_mean_size": 16.7, "mean_absolute_difference_in_changes_between_members_as_percent_of_their_mean_size": 50.0}, "B2GP-PLYP-D3(BJ) against ωB97M-V": {"on_each_member's_sign": {"agree": 3, "disagree": 0}, "on_each_pair's_order": {"agree": 2, "disagree": 0, "too_close_to_tell": 1}, "mean_difference": 0.12, "mean_absolute_difference_as_percent_of_the_mean_size": 10.9, "mean_absolute_difference_in_changes_between_members_as_percent_of_their_mean_size": 0.0}}}]}